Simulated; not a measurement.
{"material": "amorphous Sc₀.₉Al₀.₁O₁.₅ on monolayer MoS₂", "family": "amorphous insulators on monolayer channels", "design": {"channel": "MoS2", "host": "Sc", "guest": "Al", "share": 0.1, "nitrogen": 0}, "what": "one cell of amorphous Sc₀.₉Al₀.₁O₁.₅", "formula": "Al4Sc38O63", "method": "Quenched from the melt with the learned potential PET-MAD, which also gave the vibrations, and relaxed with its cell in r²SCAN (our DFT code). The gap with vibrations is from one snapshot, so its difference from the gap at rest is noisy. A gap is at Γ. It passes over one filled level for every 20 anions, and up to as many empty ones that are spread over fewer than ten atoms. Our DFT code is version 0.2.0, and VASP is version 6.6.1, in our patched build r10. PET-MAD gives forces in two ways, as the gradient of its energy and by a quicker direct prediction, which needn't agree with it. This cell was quenched with the gradient, and the glasses in the method's own check against measurements with the direct forces. The optical permittivity is from r²SCAN in VASP.", "check_against_measurements": {"summary": "This method failed its check, against 20 barriers for holes by photoemission on MoS₂ and WS₂ of one or more layers. A change of insulator was 1.31 eV off (root mean square), where 0.5 was allowed and predicting no change gives 1.28. The values were 1.0 eV off, and the worst, one each of TiO₂ and ZnO, 2.5 eV. Three changes of channel on silica were 0.95 eV off, against 0.57. Six conduction edges by internal photoemission were from 0.4 eV too low to 1.4 eV too high. These figures are from before hydrogen was tethered to the anions in the melt. The channel's gap, which the barrier for electrons subtracts, is unchecked, as are the density, the permittivity and the bonds.", "properties": {}}, "caveats": ["By our own rule, a cell is partly crystallised if its cations' strongest Bragg peak is over half a perfect crystal's. Glassy ones have 0.15 to 0.4 of it, and some lie between.", "The hybrid's gaps of these glasses can miss those of real films by about 2 eV either way. Silica's is 9.9 eV against a measured 8.9 (Afanas'ev and Stesmans, 2000)."], "quench_ps": 14.4, "partly_crystallised": false, "density_g_cm3": 3.619, "optical_permittivity_zz": 4.031, "gap_ev": {"r2scan": 4.31, "hse06": 5.533, "dielectric_dependent_pbe0": 6.282, "dielectric_dependent_pbe0_with_vibrations": 5.986}, "cations": {"Al": {"anions_around": 4.75, "median_bond_angstrom": 1.832}, "Sc": {"anions_around": 5.921, "median_bond_angstrom": 2.115}}, "largest_force_left_ev_angstrom": 0.02, "structure_from_learned_potential": {"lattice_angstrom": [[10.917, 0.0, 0.0], [0.0, 10.917, 0.0], [0.0, 0.0, 10.917]], "sites_fractional": [["O", 0.1356, 0.6641, 0.6714], ["Sc", 0.6297, 0.3448, 0.6218], ["Sc", 0.8876, 0.823, 0.4828], ["Sc", 0.1672, 0.5428, 0.8205], ["Sc", 0.0779, 0.7926, 0.2668], ["O", 0.4004, 0.8179, 0.8029], ["O", 0.9642, 0.4581, 0.4233], ["Sc", 0.8679, 0.3031, 0.4592], ["O", 0.1061, 0.9226, 0.8761], ["O", 0.0466, 0.704, 0.448], ["Sc", 0.4332, 0.4643, 0.1876], ["O", 0.5111, 0.6077, 0.2995], ["O", 0.627, 0.7365, 0.7352], ["Sc", 0.9504, 0.586, 0.015], ["O", 0.6074, 0.7939, 0.9671], ["O", 0.4894, 0.863, 0.2599], ["O", 0.2576, 0.3116, 0.8218], ["O", 0.3375, 0.037, 0.8709], ["O", 0.2225, 0.3058, 0.5006], ["Sc", 0.1074, 0.2656, 0.9516], ["O", 0.8353, 0.5099, 0.8705], ["O", 0.3447, 0.5604, 0.8439], ["Sc", 0.2491, 0.9477, 0.7337], ["O", 0.7479, 0.8541, 0.1835], ["O", 0.8796, 0.9932, 0.8418], ["O", 0.3149, 0.3663, 0.0711], ["O", 0.9782, 0.9181, 0.3501], ["Sc", 0.3974, 0.9507, 0.3893], ["O", 0.2774, 0.106, 0.3546], ["O", 0.7102, 0.2114, 0.5134], ["O", 0.6955, 0.138, 0.2215], ["Sc", 0.3041, 0.2001, 0.1754], ["Sc", 0.5681, 0.1683, 0.086], ["Sc", 0.648, 0.7959, 0.3319], ["O", 0.5945, 0.4977, 0.8246], ["O", 0.8142, 0.4165, 0.6295], ["O", 0.8153, 0.9409, 0.6264], ["O", 0.4936, 0.3509, 0.4704], ["Sc", 0.2091, 0.7565, 0.5214], ["O", 0.637, 0.0526, 0.9393], ["Sc", 0.4072, 0.4067, 0.9178], ["Sc", 0.9957, 0.5633, 0.5697], ["O", 0.0185, 0.636, 0.1891], ["O", 0.2674, 0.1272, 0.6652], ["O", 0.5942, 0.0032, 0.7162], ["O", 0.5084, 0.5283, 0.0359], ["Sc", 0.2179, 0.9595, 0.0251], ["Al", 0.5919, 0.1481, 0.8017], ["O", 0.3241, 0.8986, 0.569], ["Sc", 0.8135, 0.1386, 0.938], ["Sc", 0.1393, 0.2754, 0.6583], ["Sc", 0.8932, 0.3536, 0.787], ["O", 0.4814, 0.2821, 0.2181], ["O", 0.7928, 0.6886, 0.3915], ["Sc", 0.1148, 0.1973, 0.3832], ["Sc", 0.611, 0.2448, 0.35], ["O", 0.9231, 0.2773, 0.9752], ["Sc", 0.8462, 0.2803, 0.1699], ["O", 0.1627, 0.3057, 0.2486], ["O", 0.8905, 0.0443, 0.0737], ["Sc", 0.3754, 0.2062, 0.5149], ["Sc", 0.6876, 0.4724, 0.9859], ["O", 0.2831, 0.5666, 0.2179], ["O", 0.8839, 0.6891, 0.6563], ["O", 0.0725, 0.8855, 0.1066], ["Sc", 0.016, 0.7754, 0.7669], ["Sc", 0.7204, 0.8932, 0.7939], ["O", 0.0768, 0.9084, 0.637], ["O", 0.4163, 0.0608, 0.0993], ["Al", 0.3578, 0.1829, 0.7961], ["O", 0.0524, 0.4355, 0.7066], ["O", 0.7659, 0.6079, 0.0941], ["Sc", 0.4701, 0.9286, 0.9672], ["Sc", 0.4708, 0.7913, 0.6318], ["Sc", 0.7306, 0.5838, 0.7091], ["Al", 0.9652, 0.9251, 0.9848], ["Sc", 0.494, 0.6641, 0.876], ["Sc", 0.8422, 0.0073, 0.2535], ["O", 0.8663, 0.792, 0.9519], ["O", 0.5085, 0.0979, 0.4355], ["O", 0.0682, 0.6689, 0.9003], ["Sc", 0.9624, 0.0491, 0.677], ["Sc", 0.8656, 0.546, 0.2897], ["O", 0.4835, 0.2316, 0.9051], ["O", 0.7528, 0.3748, 0.3173], ["Sc", 0.4783, 0.5389, 0.4664], ["O", 0.6979, 0.3, 0.0417], ["O", 0.751, 0.94, 0.401], ["O", 0.5536, 0.8607, 0.4894], ["O", 0.2552, 0.8136, 0.3348], ["Al", 0.7412, 0.7646, 0.0549], ["O", 0.0239, 0.1974, 0.7875], ["O", 0.1003, 0.4542, 0.9809], ["O", 0.9362, 0.4341, 0.1562], ["O", 0.3451, 0.8192, 0.05], ["Sc", 0.137, 0.4657, 0.1679], ["O", 0.4869, 0.2226, 0.6845], ["O", 0.3688, 0.6581, 0.5468], ["Sc", 0.6553, 0.0185, 0.5338], ["Sc", 0.3731, 0.7335, 0.2126], ["O", 0.7314, 0.2331, 0.7805], ["O", 0.6127, 0.5296, 0.5788], ["O", 0.1743, 0.1358, 0.057], ["O", 0.0022, 0.1911, 0.5492], ["O", 0.9302, 0.1887, 0.3127]]}, "structure_after_r2scan": {"lattice_angstrom": [[10.855, -0.137, -0.046], [-0.137, 10.855, 0.173], [-0.046, 0.173, 11.002]], "sites_fractional": [["O", 0.1305, 0.6672, 0.6718], ["Sc", 0.6319, 0.3421, 0.6152], ["Sc", 0.8882, 0.8254, 0.484], ["Sc", 0.167, 0.5467, 0.8193], ["Sc", 0.0759, 0.7956, 0.2679], ["O", 0.4018, 0.8196, 0.802], ["O", 0.9649, 0.4592, 0.4238], ["Sc", 0.8717, 0.2992, 0.4534], ["O", 0.1057, 0.9286, 0.8734], ["O", 0.0409, 0.7066, 0.4485], ["Sc", 0.4364, 0.464, 0.188], ["O", 0.5144, 0.6104, 0.3029], ["O", 0.6233, 0.7355, 0.7358], ["Sc", 0.9534, 0.5905, 0.0156], ["O", 0.6148, 0.7982, 0.9645], ["O", 0.4899, 0.8639, 0.2631], ["O", 0.2584, 0.3136, 0.8188], ["O", 0.3428, 0.0363, 0.868], ["O", 0.2242, 0.3035, 0.4959], ["Sc", 0.1088, 0.2684, 0.949], ["O", 0.8355, 0.5129, 0.8717], ["O", 0.3461, 0.5627, 0.842], ["Sc", 0.2521, 0.9457, 0.7332], ["O", 0.7472, 0.8481, 0.1872], ["O", 0.8767, 0.9933, 0.8441], ["O", 0.3147, 0.3678, 0.0717], ["O", 0.98, 0.9235, 0.3479], ["Sc", 0.3982, 0.9476, 0.3899], ["O", 0.2782, 0.1037, 0.3566], ["O", 0.7125, 0.2107, 0.5123], ["O", 0.6944, 0.1364, 0.2208], ["Sc", 0.3021, 0.1989, 0.175], ["Sc", 0.5659, 0.1688, 0.0858], ["Sc", 0.6454, 0.7891, 0.3359], ["O", 0.5907, 0.5007, 0.8312], ["O", 0.8136, 0.4261, 0.6294], ["O", 0.8168, 0.9415, 0.6273], ["O", 0.4958, 0.3472, 0.4634], ["Sc", 0.2052, 0.7552, 0.5207], ["O", 0.6331, 0.0574, 0.9428], ["Sc", 0.4094, 0.4086, 0.9174], ["Sc", 0.9832, 0.563, 0.5709], ["O", 0.0206, 0.6382, 0.1899], ["O", 0.2633, 0.1288, 0.6668], ["O", 0.5996, 0.0079, 0.7185], ["O", 0.5096, 0.5327, 0.0377], ["Sc", 0.225, 0.9625, 0.0228], ["Al", 0.5911, 0.1507, 0.8026], ["O", 0.3235, 0.8969, 0.5692], ["Sc", 0.8137, 0.1359, 0.9394], ["Sc", 0.1391, 0.2802, 0.655], ["Sc", 0.8924, 0.3576, 0.7886], ["O", 0.4824, 0.2796, 0.2152], ["O", 0.794, 0.6845, 0.3951], ["Sc", 0.1145, 0.1892, 0.3839], ["Sc", 0.6115, 0.2423, 0.3477], ["O", 0.924, 0.2771, 0.9768], ["Sc", 0.8474, 0.2814, 0.1672], ["O", 0.1595, 0.298, 0.2449], ["O", 0.892, 0.0388, 0.0733], ["Sc", 0.3744, 0.2013, 0.5136], ["Sc", 0.6887, 0.4747, 0.9876], ["O", 0.287, 0.5602, 0.2245], ["O", 0.8789, 0.6924, 0.6576], ["O", 0.079, 0.8863, 0.1051], ["Sc", 0.0134, 0.7754, 0.766], ["Sc", 0.7194, 0.8917, 0.792], ["O", 0.0757, 0.9102, 0.6375], ["O", 0.4101, 0.0587, 0.0975], ["Al", 0.3569, 0.186, 0.7945], ["O", 0.0521, 0.4377, 0.7044], ["O", 0.7678, 0.6061, 0.0978], ["Sc", 0.4736, 0.9288, 0.9652], ["Sc", 0.465, 0.7817, 0.6317], ["Sc", 0.724, 0.5837, 0.7107], ["Al", 0.9698, 0.9255, 0.9846], ["Sc", 0.4953, 0.6672, 0.8803], ["Sc", 0.8394, 0.0061, 0.2527], ["O", 0.8731, 0.788, 0.9587], ["O", 0.5095, 0.0954, 0.4377], ["O", 0.0736, 0.6728, 0.9001], ["Sc", 0.9654, 0.0498, 0.6817], ["Sc", 0.8653, 0.5472, 0.2879], ["O", 0.4834, 0.2355, 0.9024], ["O", 0.7546, 0.3739, 0.3128], ["Sc", 0.4692, 0.534, 0.4657], ["O", 0.6986, 0.3012, 0.0415], ["O", 0.7504, 0.9367, 0.4025], ["O", 0.5524, 0.8558, 0.4931], ["O", 0.2542, 0.8122, 0.3339], ["Al", 0.7444, 0.7639, 0.0585], ["O", 0.0203, 0.2025, 0.7866], ["O", 0.1016, 0.4561, 0.9801], ["O", 0.9395, 0.4362, 0.1558], ["O", 0.35, 0.816, 0.0494], ["Sc", 0.1386, 0.4627, 0.1672], ["O", 0.4867, 0.2221, 0.683], ["O", 0.3607, 0.6526, 0.5435], ["Sc", 0.6574, 0.0156, 0.5342], ["Sc", 0.3721, 0.7332, 0.2153], ["O", 0.7314, 0.2379, 0.7806], ["O", 0.601, 0.5277, 0.5835], ["O", 0.176, 0.1361, 0.0515], ["O", 0.0036, 0.1899, 0.5485], ["O", 0.9288, 0.1879, 0.3131]]}, "run_times": ["r²SCAN and HSE06 on the channel in our DFT code, 2 runs (3 to 12 atoms): 8 to 30 s each on 16 vCPUs (AMD EPYC, Intel Xeon).", "melt and quench of the film with PET-MAD, 16 runs (132 atoms): 1,525 to 1,993 s each on 4 vCPUs (AMD EPYC).", "relaxation of the sheet on the film with PET-MAD and D3, 16 runs (168 atoms): 398 to 735 s each on 4 vCPUs (AMD EPYC).", "r²SCAN+rVV10 relaxation of the stack in our DFT code, 16 runs (168 atoms): 62 to 226 s each on 16 vCPUs (AMD EPYC, Intel Xeon).", "melt, quench and vibrations of the glass with PET-MAD, on its energy's gradient, 6 runs (105 atoms): 2,249 to 2,988 s each on 4 vCPUs (Intel Xeon).", "r²SCAN relaxation of the glass in our DFT code, 6 runs (105 atoms): 82 to 464 s each on 16 vCPUs (AMD EPYC, Intel Xeon).", "levels of the glass in our DFT code, once with HSE06 and twice with dielectric-dependent PBE0, 6 runs (105 atoms): 220 to 344 s each on 16 vCPUs (AMD EPYC)."]}